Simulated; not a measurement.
{"formula": "SrClF", "space_group": "P4/nmm", "property": "self-trapping of a carrier as a small polaron", "of": {"carrier": "electron"}, "method": {"name": "r²SCAN supercell at one k-point, searched from several distortions in PBEsol, with the carrier's self-interaction avoided by taking its energy from an orbital of the distorted, neutral cell and its forces from a run with a twentieth of it", "program": "VASP 6.6.1, with our DFT code for the permittivities", "known_error": "In 34 cases in oxides and halides, of which only three were free holes, it agreed with measurement on whether a carrier traps itself."}, "notes": ["A starting distortion around a single atom was calculated for Sr, and for no other element.", "The remaining notes are on the crystal's structure and ground state.", "The gap of a halide in r²SCAN is typically 25 to 35% too narrow, by our tests."], "structure": {"origin_choice": 2, "cell": {"a": 4.124, "c": 6.98}, "sites": [["Sr", "2c", 0.25, 0.25, 0.2002], ["Cl", "2c", 0.25, 0.25, 0.6453], ["F", "2a", 0.75, 0.25, 0]], "relaxed_in": "r²SCAN", "starting_structure": "a measured one from the Crystallography Open Database"}, "values": {"trapping_energy_eV": 0.0}, "ground_state": {"method": "r²SCAN", "program": "our DFT code", "energy_above_hull_meV_per_atom": 0, "magnetic_order": "none"}, "notes_on_the_results": {"notes": ["The supercell has 48 atoms, and its images lie 10.8 Å apart. In that cell, at one mean-value k-point, away from Γ, VASP relaxed two starting distortions with PBEsol, in which none bound the electron, and then the likeliest of them with r²SCAN. In r²SCAN, at that k-point, the undistorted cell's lowest empty orbital is 90% on Sr, counting only what lies within spheres about the atoms, which would miss much of it if it is s-like.", "No self-trapped electron was found. From the likeliest starting structure it spread too far to count as localised in both functionals, even when the forces that it exerts on the atoms were artificially increased. So the trapping energy is given as 0. A large polaron, wider than the cell, isn't ruled out."]}, "run_times": {"this_property": ["Our DFT code, r²SCAN single point (6 atoms, 72 k-points): 8 s on 4 vCPUs (Intel Xeon).", "Our DFT code, r²SCAN DFPT Γ-point phonons, permittivity and Born charges with their ground state (6 atoms, 72 k-points, further k-points of its own for the field's response): 15 s on 4 vCPUs (AMD EPYC).", "pydefect, finite-size charge corrections: 3 s on 4 vCPUs (AMD EPYC)."]}}